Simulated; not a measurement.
{"material": "amorphous SiO₂/largely crystalline HfO₂ with an oxide layer of 75% Y and 25% Ga", "family": "dipole layers between amorphous silica and largely crystalline hafnia", "design": {"dopant": "Ga", "codopant": "Y", "share": 75}, "added_cations_1e14_per_cm2": {"Ga": 1.81, "Y": 5.44}, "method": "Learned potentials made this structure. NEP89 quenched the two films, and PET-MAD relaxed them, and then, with every mass set to 25 u, melted the middle of the stack at 5000 K, held it at 3200 K for 4.5 ps, cooled it to 1400 K in 9 ps and then to 100 K, and relaxed it. r²SCAN at 500 eV (PAW, Γ point, dipole correction) then relaxed it for up to 12 steps, towards 0.12 eV/Å. Atoms tagged 0 stayed where the potentials put them, and those tagged 2 moved as one body. The undoped stacks' and crystalline oxides' values were calculated beforehand in the DFT code, with the same PAW files. A threshold shift is the vacuum step of a blank, which is the same stack with a layer of HfO₂, less this stack's.", "check_against_measurements": "This method missed its check: for six elements, differences between mean shifts were 0.32 V off, where 0.25 was allowed and predicting no change gives 0.44. That supports a large change's direction, and not its size. The other quantities are unchecked. No measured shift was compared for Ga. Measured with Y alone, in other stacks: −0.14 V for 0.1 nm of its oxide, and −0.22 V for 0.7 nm (Zheng et al., IEEE Transactions on Electron Devices, 2022).", "limits": "There is no silicon channel, gate metal or fixed charge, and the layer was put at the interface by hand. The potentials have no explicit long-range electrostatics. PET-MAD's energies favour large dipoles more than r²SCAN's do, so it probably exaggerates differences between layers. The slab's free faces can set its gap. The melt's height is fixed by an assumed volume for each oxide, which the added thickness mostly repeats.", "note": "This is one small glass. Its step scatters from glass to glass by 0.6 to 1.2 V, depending on the layer, so only the mean of many is a prediction. A state's shares are as the DFT code divides it among the atoms, and another division would give other shares.", "zero_of_the_shifts": "The blank only adds HfO₂ to HfO₂, which should shift nothing, yet its vacuum step lies 0.26 ± 0.05 V from that of the stack with no layer, for an unknown cause. So the zero of these shifts is unsure by about that much, and those from the blank were mostly more negative than the measured ones. This layer's mean shift is negative from the blank and positive from the stack with no layer, so the calculation doesn't show which way it moves a threshold.", "threshold_shift_of_all_cells_V": {"mean": -0.229, "standard_error": 0.067, "cells": 128, "mean_from_the_stack_with_no_layer": 0.036}, "r2SCAN": {"vacuum_step_hafnia_less_silica_eV": -0.926, "slab_gap_eV": 4.063, "highest_filled_state_shares": {"O": 0.95, "Si": 0.0, "Hf": 0.05, "Y": 0.0, "Ga": 0.0}, "lowest_empty_state_shares": {"O": 0.6, "Si": 0.02, "Hf": 0.22, "Y": 0.11, "Ga": 0.05}, "threshold_shift_V": -0.042, "largest_force_left_eV_per_angstrom": 0.09, "dopants": {"Ga": {"effective_coordination_number": 4.17, "oxygen_bond_angstrom": 1.905, "share_of_its_oxygens_on_Si": 0.22, "share_of_its_oxygens_on_Hf": 0.89}, "Y": {"effective_coordination_number": 5.23, "oxygen_bond_angstrom": 2.252, "share_of_its_oxygens_on_Si": 0.3, "share_of_its_oxygens_on_Hf": 0.78}}, "Si_O_Si_bridges": 43, "oxygens_on_one_Si": 10, "O_O_bonds": 0}, "structure_from_the_learned_potentials": {"cell_angstrom": [10.5, 10.5, 29.0], "elements": "O O O Si O O Si O O Si Si Si O O Si Si O Si O Si O Si Si Si O O Si O Si O O O Si Si O O Si O O Si O O Si O O O O O O O O O O Si O Si Si O O Si O O O O O O O O Si O O O O Hf Hf O O O O O O O O Hf Hf O O Hf O O O Hf O O O O Hf Hf O O O O Hf O Hf O O O Hf O Hf Hf O O O O O Hf Hf Hf O O O Hf Hf O O Hf O Hf O O O Hf O Hf O O O O Hf O Hf O O O Y O Ga Y Y O O O Y O O O O Ga O Y Y O", "tags": "01101111001111000100001000001101110101111011110100001100111001111000101021211221222121121211111111222211122221221211122112212211122222112112221111111111111111111111", "positions_angstrom": [[9.99, 1.163, 5.299], [7.087, 1.016, 10.811], [10.286, 7.362, 11.486], [6.334, 0.602, 7.088], [10.418, 8.547, 9.254], [8.261, 2.797, 12.305], [6.123, 2.686, 17.78], [1.512, 9.483, 11.187], [8.33, 4.993, 7.791], [7.31, 4.896, 9.055], [0.013, 1.717, 9.226], [4.355, 8.484, 9.839], [7.965, 8.927, 10.174], [10.084, 2.97, 10.186], [10.016, 8.405, 7.679], [2.273, 7.023, 6.909], [2.165, 5.665, 6.011], [7.1, 7.683, 10.82], [5.89, 4.426, 8.375], [10.462, 2.546, 6.088], [2.137, 4.033, 8.08], [7.879, 7.685, 5.865], [3.335, 6.113, 11.586], [8.198, 4.75, 6.174], [9.816, 9.944, 7.178], [5.176, 10.099, 6.536], [4.969, 8.501, 6.758], [7.59, 0.715, 6.07], [6.962, 2.554, 11.33], [7.259, 6.337, 9.84], [8.616, 7.689, 7.303], [5.505, 2.613, 12.108], [9.758, 3.178, 11.764], [0.01, 8.876, 10.862], [2.608, 6.528, 8.434], [7.328, 3.692, 10.191], [9.007, 10.452, 5.853], [1.795, 6.053, 12.296], [3.247, 4.91, 10.453], [7.87, 0.014, 9.797], [3.308, 1.004, 11.807], [3.49, 7.952, 6.314], [0.427, 5.909, 11.355], [9.634, 9.821, 11.828], [9.337, 0.63, 9.477], [0.284, 2.241, 12.557], [8.546, 9.016, 5.102], [4.312, 0.326, 16.863], [6.987, 0.029, 8.454], [0.841, 7.789, 6.958], [8.214, 6.169, 5.332], [1.482, 3.083, 5.727], [3.372, 7.455, 10.663], [4.305, 1.741, 12.91], [6.249, 7.796, 6.02], [5.566, 3.624, 6.976], [2.232, 5.173, 9.209], [7.331, 7.322, 12.358], [1.484, 1.148, 9.715], [2.477, 4.132, 6.495], [10.492, 2.224, 7.67], [10.018, 4.792, 12.116], [5.629, 8.394, 10.81], [3.605, 9.927, 9.758], [3.331, 2.556, 13.962], [5.664, 2.043, 7.289], [4.088, 3.887, 6.348], [4.992, 8.235, 8.347], [2.461, 0.192, 10.646], [6.736, 4.058, 5.928], [0.766, 5.444, 9.865], [9.41, 3.754, 5.744], [3.662, 0.359, 21.884], [1.024, 8.791, 18.51], [2.249, 5.615, 22.369], [9.553, 1.235, 17.967], [2.561, 2.172, 20.099], [8.87, 2.117, 23.849], [8.872, 9.113, 23.85], [5.082, 2.296, 19.033], [1.134, 0.366, 22.084], [6.385, 3.867, 22.084], [0.812, 9.116, 23.896], [3.636, 7.479, 16.531], [10.166, 0.365, 23.476], [2.759, 8.978, 20.074], [2.173, 6.048, 16.057], [2.25, 9.115, 22.37], [9.581, 1.472, 15.01], [8.871, 5.617, 23.852], [10.213, 4.018, 18.761], [3.686, 3.91, 19.714], [1.846, 0.291, 18.293], [1.189, 4.109, 14.717], [4.936, 5.419, 19.345], [1.47, 0.212, 14.476], [3.734, 7.105, 19.757], [2.414, 0.262, 16.268], [8.914, 7.36, 21.892], [3.62, 9.113, 23.842], [8.914, 0.361, 21.893], [0.812, 2.116, 23.897], [8.838, 7.72, 16.263], [7.817, 2.157, 20.245], [0.869, 5.555, 17.908], [6.386, 0.368, 22.084], [3.661, 3.863, 21.886], [1.133, 3.865, 22.081], [4.914, 7.365, 23.471], [2.504, 5.532, 20.293], [7.502, 9.116, 22.377], [2.248, 2.116, 22.369], [7.658, 9.25, 20.247], [6.06, 2.116, 23.898], [6.814, 1.388, 16.949], [0.027, 6.927, 19.068], [7.276, 3.784, 18.189], [4.913, 0.364, 23.47], [10.166, 3.865, 23.475], [0.917, 2.212, 14.417], [2.362, 3.998, 18.107], [1.135, 7.365, 22.083], [6.387, 7.367, 22.086], [0.878, 2.269, 18.612], [4.914, 3.865, 23.47], [6.06, 5.615, 23.898], [4.71, 5.925, 15.804], [5.77, 10.392, 15.555], [4.828, 7.716, 18.118], [7.5, 2.117, 22.376], [3.619, 2.114, 23.84], [3.621, 5.617, 23.841], [0.814, 5.614, 23.896], [10.166, 7.365, 23.475], [7.822, 7.339, 18.036], [8.742, 7.554, 19.793], [3.663, 7.361, 21.885], [10.202, 9.283, 19.916], [7.957, 5.632, 20.221], [8.911, 3.864, 21.893], [7.501, 5.616, 22.378], [6.06, 9.118, 23.897], [8.998, 0.478, 19.85], [1.621, 2.117, 16.455], [4.95, 8.602, 15.23], [10.035, 9.06, 17.213], [0.647, 6.134, 14.508], [5.181, 3.518, 16.768], [8.626, 0.888, 16.458], [3.311, 4.083, 15.755], [3.757, 0.434, 19.556], [2.35, 7.078, 18.279], [9.904, 7.944, 14.527], [7.332, 6.565, 15.556], [5.929, 6.928, 13.961], [2.125, 8.84, 16.515], [10.058, 6.056, 16.475], [7.829, 9.834, 15.593], [0.018, 1.688, 20.226], [8.508, 3.872, 19.738], [4.371, 5.983, 12.766], [6.324, 5.787, 17.478], [9.857, 9.971, 13.879], [5.17, 0.715, 13.895]]}, "structure_after_r2SCAN": {"cell_angstrom": [10.5, 10.5, 29.0], "elements": "O O O Si O O Si O O Si Si Si O O Si Si O Si O Si O Si Si Si O O Si O Si O O O Si Si O O Si O O Si O O Si O O O O O O O O O O Si O Si Si O O Si O O O O O O O O Si O O O O Hf Hf O O O O O O O O Hf Hf O O Hf O O O Hf O O O O Hf Hf O O O O Hf O Hf O O O Hf O Hf Hf O O O O O Hf Hf Hf O O O Hf Hf O O Hf O Hf O O O Hf O Hf O O O O Hf O Hf O O O Y O Ga Y Y O O O Y O O O O Ga O Y Y O", "tags": "01101111001111000100001000001101110101111011110100001100111001111000101021211221222121121211111111222211122221221211122112212211122222112112221111111111111111111111", "positions_angstrom": [[9.99, 1.163, 5.299], [7.206, 1.008, 10.799], [10.443, 7.374, 11.463], [6.334, 0.602, 7.088], [10.494, 8.552, 9.227], [8.412, 2.801, 12.279], [6.622, 2.596, 17.532], [1.571, 9.533, 11.213], [8.33, 4.993, 7.791], [7.31, 4.896, 9.055], [0.068, 1.727, 9.214], [4.426, 8.504, 9.844], [8.045, 8.913, 10.038], [10.151, 2.979, 10.169], [10.016, 8.405, 7.679], [2.273, 7.023, 6.909], [2.165, 5.665, 6.011], [7.176, 7.711, 10.721], [5.89, 4.426, 8.375], [10.462, 2.546, 6.088], [2.137, 4.033, 8.08], [7.879, 7.685, 5.865], [3.491, 6.079, 11.53], [8.198, 4.75, 6.174], [9.816, 9.944, 7.178], [5.176, 10.099, 6.536], [4.969, 8.501, 6.758], [7.59, 0.715, 6.07], [7.12, 2.549, 11.299], [7.223, 6.35, 9.775], [8.616, 7.689, 7.303], [5.66, 2.626, 12.046], [9.916, 3.185, 11.76], [0.088, 8.879, 10.82], [2.608, 6.528, 8.434], [7.421, 3.701, 10.171], [9.007, 10.452, 5.853], [1.954, 6.015, 12.235], [3.36, 4.898, 10.385], [7.943, 0.012, 9.75], [3.448, 1.017, 11.722], [3.49, 7.952, 6.314], [0.54, 5.91, 11.354], [9.661, 9.818, 11.731], [9.4, 0.635, 9.432], [0.519, 2.282, 12.481], [8.546, 9.016, 5.102], [4.801, 0.186, 16.668], [6.987, 0.029, 8.454], [0.841, 7.789, 6.958], [8.214, 6.169, 5.332], [1.482, 3.083, 5.727], [3.479, 7.453, 10.661], [4.503, 1.699, 12.798], [6.249, 7.796, 6.02], [5.566, 3.624, 6.976], [2.282, 5.163, 9.2], [7.548, 7.333, 12.215], [1.546, 1.155, 9.683], [2.477, 4.132, 6.495], [10.492, 2.224, 7.67], [10.151, 4.795, 12.133], [5.723, 8.46, 10.792], [3.639, 9.918, 9.719], [3.565, 2.541, 13.842], [5.664, 2.043, 7.289], [4.088, 3.887, 6.348], [4.992, 8.235, 8.347], [2.532, 0.213, 10.611], [6.736, 4.058, 5.928], [0.831, 5.411, 9.872], [9.41, 3.754, 5.744], [4.274, 0.239, 21.639], [1.558, 8.688, 18.325], [2.861, 5.496, 22.124], [10.067, 1.164, 17.745], [3.124, 2.074, 19.85], [9.482, 1.997, 23.604], [9.484, 8.993, 23.605], [5.616, 2.204, 18.793], [1.746, 0.246, 21.839], [6.997, 3.748, 21.839], [1.424, 8.997, 23.651], [4.133, 7.413, 16.348], [10.778, 0.246, 23.231], [3.32, 8.872, 19.85], [2.664, 5.985, 15.873], [2.862, 8.996, 22.124], [10.004, 1.395, 14.853], [9.483, 5.498, 23.606], [10.746, 3.911, 18.519], [4.238, 3.807, 19.483], [2.366, 0.168, 18.063], [1.479, 4.059, 14.77], [5.482, 5.317, 19.086], [1.894, 0.177, 14.276], [4.298, 7.004, 19.527], [2.892, 0.156, 16.036], [9.525, 7.24, 21.647], [4.232, 8.994, 23.597], [9.526, 0.241, 21.648], [1.424, 1.997, 23.652], [9.255, 7.716, 16.084], [8.396, 2.03, 19.995], [1.374, 5.463, 17.696], [6.998, 0.248, 21.839], [4.272, 3.743, 21.641], [1.744, 3.746, 21.836], [5.525, 7.246, 23.226], [3.08, 5.424, 20.053], [8.114, 8.997, 22.132], [2.86, 1.997, 22.124], [8.248, 9.134, 20.001], [6.672, 1.996, 23.652], [7.272, 1.283, 16.712], [0.604, 6.806, 18.907], [7.8, 3.669, 17.93], [5.525, 0.245, 23.224], [10.778, 3.745, 23.23], [1.327, 2.195, 14.287], [2.902, 3.912, 17.87], [1.747, 7.245, 21.838], [6.999, 7.248, 21.841], [1.417, 2.174, 18.381], [5.525, 3.746, 23.225], [6.672, 5.496, 23.653], [5.18, 5.83, 15.662], [6.205, 10.309, 15.323], [5.363, 7.672, 17.899], [8.112, 1.997, 22.131], [4.23, 1.994, 23.595], [4.232, 5.497, 23.596], [1.425, 5.495, 23.651], [10.778, 7.245, 23.23], [8.313, 7.225, 17.85], [9.311, 7.43, 19.564], [4.274, 7.242, 21.64], [10.806, 9.163, 19.766], [8.527, 5.501, 19.977], [9.523, 3.744, 21.648], [8.113, 5.497, 22.133], [6.672, 8.998, 23.652], [9.591, 0.342, 19.611], [2.101, 1.993, 16.284], [5.414, 8.513, 15.008], [10.468, 8.973, 17.128], [1.074, 6.109, 14.428], [5.676, 3.42, 16.519], [9.073, 0.802, 16.29], [3.74, 4.015, 15.636], [4.295, 0.326, 19.298], [2.896, 6.986, 18.069], [10.369, 7.931, 14.386], [7.795, 6.516, 15.352], [6.291, 6.753, 13.828], [2.581, 8.738, 16.27], [10.518, 6.072, 16.357], [8.275, 9.741, 15.407], [0.601, 1.549, 19.989], [9.046, 3.743, 19.484], [4.556, 5.935, 12.681], [6.85, 5.679, 17.263], [10.302, 9.94, 13.717], [5.37, 0.657, 13.755]]}, "run_times": ["melt and quench of 2 cells with the learned potential PET-MAD, 64 runs (164 atoms): 2,831 to 5,038 s each on 4 vCPUs (AMD EPYC, Intel Xeon).", "r²SCAN relaxation, 128 runs (164 atoms): 103 to 878 s each on 16 vCPUs (AMD EPYC, Intel Xeon).", "HSE06 single point, 4 runs (164 atoms): 434 to 702 s each on 16 vCPUs (AMD EPYC, Intel Xeon)."]}